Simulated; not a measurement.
{"formula": "Y2Ga3Al", "space_group": "Cm", "property": "optical response and colour of a metal", "method": {"name": "r²SCAN", "program": "dft", "known_error": "In our tests on 21 metals, its reflectance near 633 nm missed the measured one by 4 percentage points in the median, but by 19 to 28 in copper, TiN and AuAl₂, and in an earlier test by 38 in VN."}, "notes": ["The spectrum is that of independent particles, without local fields or spin–orbit coupling. The free electrons' damping isn't calculated, but taken as 0.1 eV. The transitions between bands are smeared by 0.1 eV, and their lifetimes, which would smooth peaks and dips, are left out.", "A reflectance is a flat surface's at normal incidence, and the colour is that of its mirror reflection in daylight. They and ε are means over polarisations. The film is free-standing and has that mean ε, and the sunlight is AM1.5G. The sphere is far smaller than the wavelength, and a value for a range is a mean over photon energy. The dip is the lowest clear local minimum from 390 to 750 nm, and its place is only rough.", "The lowest plasmon is taken as the first energy at which ε₁ rises through zero with an ε₂ under 2, or under 5 if that zero is sharp. The strongest peak of energy loss can lie far higher. Over 8 eV ε₁ often grazes zero, so the plasmon can be many eV wide, and another zero could have counted. Its energy hasn't been tested against measurement."], "structure": {"cell": {"a": 10.684, "b": 4.244, "c": 7.035, "beta": 130.19}, "sites": [["Y", "2a", 0, 0, 0], ["Y", "2a", 0.1192, 0, 0.6239], ["Ga", "2a", 0.3958, 0, 0.5966], ["Ga", "2a", 0.7176, 0, 0.4137], ["Ga", "2a", 0.7213, 0, 0.022], ["Al", "2a", 0.3953, 0, 0.206]], "relaxed_in": "r²SCAN", "starting_structure": "a calculated one from the Alexandria database"}, "values": {"unscreened_plasma_energy_of_free_electrons_eV": 3.92, "least_unscreened_plasma_energy_over_polarisations_eV": 3.58, "polarisation_of_plasmon_and_onset": "in the direction in which the crystal conducts best", "lowest_plasmon_eV": 14.3, "interband_onset_eV": null, "reflectance_percent": {"450 nm": 55, "550 nm": 52, "633 nm": 49, "650 nm": 50}, "permittivity_at_633_nm": {"ε1": 6.1, "ε2": 20}, "dip_in_reflectance": {"wavelength_nm": 640, "reflectance_percent": 49}, "interband_ε2": {"0.5 eV": 55, "0.75 eV": 38, "1 eV": 29, "1.25 eV": 24, "1.5 eV": 22, "2 eV": 20, "3 eV": 19, "5 eV": 7.2}, "colour_CIELAB": {"L*": 77, "a*": -1, "b*": -3, "C*": 3}, "sunlight_absorbed_by_an_opaque_piece_percent": 44, "daylight_through_a_10_nm_film_percent": 20, "width_of_hyperbolic_range_eV": 0.0, "absorption_of_a_small_sphere_in_water_um2_per_um3": {"400 to 700 nm": 11, "700 to 1350 nm": 5.7}, "mean_interband_ε2_from_800_to_2500_nm": 31}, "ground_state": {"method": "r²SCAN", "program": "dft", "energy_above_hull_meV_per_atom": 49, "magnetic_order": "none"}, "notes_on_the_results": {"notes": ["The free electrons' plasma energy is 3.92 eV (4.5 along c, 3.6 perpendicular to the bc plane and 3.6 along b). The plasmon is given for light polarised in the direction in which the crystal conducts best. That polarisation's ε₁ first rises through zero at 1.40 eV, but with an ε₂ of 20 that is too damped to count as a plasmon. The lowest zero that is sharp, or has little loss, is the plasmon at 14.30 eV.", "For light polarised in the direction in which the crystal conducts best, the ε₂ of the transitions between bands is already over 1 at 0.3 eV, the lowest energy that is looked at, so no onset is given. A clear window, in which it stays under 1 just above the plasmon, is looked for only where the plasmon lies under 5 eV.", "At 633 nm, depending on the polarisation, the reflectance runs from 45 to 54%, a contrast of 9 points.", "The absorption of a small sphere of it in water has no strong, clear peak between 0.5 and 5 eV, but rises to 72 μm² per μm³ by 5 eV. The sphere's plasmon needs ε₁ near −3.5 and a small ε₂.", "From 2.27 eV to 3.11 eV, ε₁ is negative for one polarisation and positive for another, and that is the widest of several such stretches. But to count as hyperbolic it has to be larger in size than ε₂ in both, and no such range is 0.05 eV wide. Within that stretch it comes nearest at 2.54 eV, where ε is −6.0 + 24i nearly perpendicular to the bc plane and 6.0 + 23i along b."]}, "run_times": {"this_property": ["r²SCAN single point with independent-particle optics (6 atoms, 480 k-points, 240-point k-mesh for the optics, 79 bands, k·p interpolation between the k-points): 96 s on 4 vCPUs (AMD EPYC)."]}}